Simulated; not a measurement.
{"title": "Re dissolved in IrSi", "series": ["Guests in IrSi, between the sites", "Guests in IrSi, on the Ir site", "Guests in IrSi, on the Si site", "Re in silicides, between the sites", "Re in silicides, on a metal's site", "Re in silicides, on a non-metal's site"], "method": "Plane-wave PAW DFT in our DFT code, in a neutral periodic cell of the ideal crystal, of fixed size, at 0 K, with no zero-point energy or spin–orbit coupling. The learned potential PET-OMat-S 1.0 proposed starting structures, and gives none of the values. r²SCAN relaxed them with quicker settings: a 2×2×2 k-mesh, a smearing of 0.2 eV, coarser grids, larger cores for a host's late metals, and plane waves that fade out around 390 eV. r²SCAN's energies are single points at those structures, on a 6×6×5 mesh (interpolated from a coarser one) with that cutoff at 570 eV and a search for lower electronic and magnetic states, and are extrapolated from a smearing of 0.1 eV to none. PBEsol, RPBE and optB86b-vdW gave single points on the coarse mesh, with spin only where r²SCAN has moments and with those structures stretched to each one's own lattice, and take r²SCAN's correction for the mesh.", "definitions": "A solution energy is that of putting one guest atom in the crystal, and is positive where that costs energy. The guest comes from hexagonal close-packed Re. A removed host atom goes to a reservoir at either of two limits. Each is where the host meets that pure element (face-centred cubic Ir; diamond-cubic Si) or, if that comes first, where the other element's vacancies cost nothing. Each method has its own limits, which are named as in r²SCAN. These are outer bounds, which ignore antisites, the host's other compounds and any that the guest would form. A relaxation volume is by how much the defect would swell the crystal at a fixed shape (which the bulk modulus also assumes), from the cell's pressure. The strain energy is roughly what that swelling would take off the solution energy, and hasn't been taken off. A route's highest saddle includes the making of any vacancy, and so is its activation energy in equilibrium, along its easiest direction. Routes and sites that aren't listed aren't compared, and may be lower.", "known_errors": "These solution energies haven't been checked against measurements. Interstitials' barriers in compounds haven't been checked against measurements. In compounds, activation energies were on average 51% off the measured ones, and 9 of 10 were too high. That misses our mark for the values. In tests, a final mesh 1.6 times as dense moved 9 solution energies by 0.03 eV on average (0.9% of their size, and 0.06 eV at most). Cells of twice the size moved 15 solution energies by 0.05 eV on average (1.4% of their size, and 0.19 eV at most). VASP in our DFT code's place moved 9 solution energies by 0.01 eV on average (0.3% of their size, and 0.03 eV at most).", "host": {"name": "IrSi", "structure": "MnP type", "space_group": "Pnma (62)", "r²SCAN lattice constants, Å": [5.54, 3.259, 6.265], "r²SCAN bulk modulus, GPa": 242, "supercell": "96 sites, at least 11.61 Å from their images", "formation energy, eV per atom": {"r²SCAN": -0.73, "PBEsol": -0.73, "RPBE": -0.66, "optB86b-vdW": -0.65}, "r²SCAN mean Bader charges, e": {"Ir": -1.32, "Si": 1.32}, "r²SCAN chemical potentials, in eV from the pure elements'": {"Ir-rich": {"Ir": 0.0, "Si": -1.46}, "Si-rich": {"Ir": -1.46, "Si": 0.0}}}, "sites": {"on the Ir site": {"solution energy, eV": {"against pure Ir": {"r²SCAN": 1.46, "PBEsol": 1.35, "RPBE": 1.4, "optB86b-vdW": 1.4}, "Ir-rich": {"r²SCAN": 1.46, "PBEsol": 1.35, "RPBE": 1.4, "optB86b-vdW": 1.4}, "Si-rich": {"r²SCAN": 0.0, "PBEsol": -0.11, "RPBE": 0.07, "optB86b-vdW": 0.1}}, "agreement": "r²SCAN, PBEsol, RPBE and optB86b-vdW put its value against pure Ir from 1.35 to 1.46 eV, a spread of 8% of r²SCAN's value.", "in r²SCAN": {"guest's nearest atoms' distances, Å": {"Si": [2.44, 2.47, 2.47, 2.49, 2.52, 2.52], "Ir": [2.84, 2.9, 3.01, 3.01, 3.17, 3.17]}, "guest's Bader charge, e": -0.36, "guest's Bader volume, Å³": 17.2, "guest's moment, μB": 0.0, "relaxation volume, Å³": 0.4, "those distances in the perfect crystal, Å": {"Si": [2.4, 2.4, 2.44, 2.46, 2.56, 2.56], "Ir": [2.83, 2.83, 3.04, 3.04]}, "guest's distance from the site, Å": 0.11, "largest move of a host atom, Å": 0.09, "strain energy of the fixed cell, eV": 0.0, "atoms around the guest (x y z from it, Å)": "Si -1.82 0.00 -1.63; Si -1.06 1.57 1.58; Si -1.06 -1.57 1.58; Si 0.93 0.00 2.31; Si 1.74 1.64 -0.80; Si 1.74 -1.64 -0.80; Ir 2.77 0.00 0.65; Ir -2.83 0.00 0.65; Ir -0.06 1.70 -2.49; Ir -0.06 -1.70 -2.49; Ir -0.04 3.17 0.11; Ir -0.04 -3.17 0.11"}}, "on the Si site": {"solution energy, eV": {"against pure Si": {"r²SCAN": 3.15, "PBEsol": 3.44, "RPBE": 2.91, "optB86b-vdW": 2.96}, "Ir-rich": {"r²SCAN": 1.69, "PBEsol": 1.99, "RPBE": 1.58, "optB86b-vdW": 1.67}, "Si-rich": {"r²SCAN": 3.15, "PBEsol": 3.44, "RPBE": 2.91, "optB86b-vdW": 2.96}}, "agreement": "r²SCAN, PBEsol, RPBE and optB86b-vdW put its value against pure Si from 2.91 to 3.44 eV, a spread of 17% of r²SCAN's value.", "in r²SCAN": {"guest's nearest atoms' distances, Å": {"Ir": [2.42, 2.42, 2.45, 2.56, 2.65, 2.65], "Si": [2.8, 2.8]}, "guest's Bader charge, e": 0.83, "guest's Bader volume, Å³": 14.0, "guest's moment, μB": 0.0, "relaxation volume, Å³": 6.7, "those distances in the perfect crystal, Å": {"Ir": [2.4, 2.4, 2.44, 2.46, 2.56, 2.56], "Si": [2.71, 2.71]}, "guest's distance from the site, Å": 0.2, "largest move of a host atom, Å": 0.24, "strain energy of the fixed cell, eV": 0.02, "atoms around the guest (x y z from it, Å)": "Ir -0.91 1.86 1.25; Ir -0.91 -1.86 1.25; Ir -0.90 0.00 -2.27; Ir 1.82 0.00 -1.81; Ir 1.82 -1.81 0.67; Ir 1.82 1.81 0.67; Si -1.95 -1.73 -1.03; Si -1.95 1.73 -1.03; Si 0.09 3.37 -0.28; Si 0.09 -3.37 -0.28; Si -2.66 0.00 2.11; Si 2.80 0.00 2.03"}}, "added, as an interstitial": {"solution energy, eV": {"r²SCAN": 2.99, "PBEsol": 3.24, "RPBE": 2.71, "optB86b-vdW": 2.77}, "agreement": "r²SCAN, PBEsol, RPBE and optB86b-vdW put it from 2.71 to 3.24 eV, a spread of 18% of r²SCAN's value.", "in r²SCAN": {"form": "The guest lies off the sites, 1.91 Å from the nearest.", "guest's nearest atoms' distances, Å": {"Si": [2.31, 2.33, 2.33, 2.42], "Ir": [2.51, 2.51, 2.71, 2.71, 2.73, 2.75]}, "guest's Bader charge, e": -0.68, "guest's Bader volume, Å³": 15.7, "guest's moment, μB": 0.0, "relaxation volume, Å³": 22.5, "atoms around the guest (x y z from it, Å)": "Si 2.30 0.00 -0.09; Si -0.19 1.88 -1.36; Si -0.19 -1.89 -1.36; Si -1.17 0.00 2.12; Ir 0.90 2.03 1.17; Ir 0.90 -2.03 1.17; Ir -1.89 -1.84 0.63; Ir -1.89 1.84 0.63; Ir 0.81 0.00 -2.61; Ir -1.92 0.00 -1.96", "strain energy of the fixed cell, eV": 0.28}}}, "compared": {"Ir-rich": {"lowest of these sites": {"r²SCAN": "Ir site", "PBEsol": "Ir site", "RPBE": "Ir site", "optB86b-vdW": "Ir site"}, "each route's highest saddle over the guest on its lowest site, eV": {"as an interstitial": {"r²SCAN": 3.73, "PBEsol": 3.8, "RPBE": 3.43, "optB86b-vdW": 3.56}, "by Ir vacancies": {"r²SCAN": 4.77, "PBEsol": 4.81, "RPBE": 4.27, "optB86b-vdW": 4.31}}, "lowest of these routes": {"r²SCAN": "as an interstitial", "PBEsol": "as an interstitial", "RPBE": "as an interstitial", "optB86b-vdW": "as an interstitial"}}, "Si-rich": {"lowest of these sites": {"r²SCAN": "Ir site", "PBEsol": "Ir site", "RPBE": "Ir site", "optB86b-vdW": "Ir site"}, "each route's highest saddle over the guest on its lowest site, eV": {"as an interstitial": {"r²SCAN": 5.19, "PBEsol": 5.26, "RPBE": 4.76, "optB86b-vdW": 4.85}, "by Ir vacancies": {"r²SCAN": 3.31, "PBEsol": 3.36, "RPBE": 2.94, "optB86b-vdW": 3.01}}, "lowest of these routes": {"r²SCAN": "by Ir vacancies", "PBEsol": "by Ir vacancies", "RPBE": "by Ir vacancies", "optB86b-vdW": "by Ir vacancies"}}}, "run_times": ["r²SCAN relaxation of the perfect supercell, in our DFT code (96 atoms): 40 s on 16 vCPUs (AMD EPYC).", "r²SCAN single points at the full cutoff, on the fine mesh with a search for lower electronic states, and on the coarse mesh, in our DFT code, 10 runs (96 to 97 atoms): 24 to 41 s each on one H100.", "single points in PBEsol, RPBE, optB86b-vdW, in our DFT code, 4 runs (96 to 97 atoms): 10 to 77 s each on one H100.", "relaxations of a reference crystal or molecule in each functional, in our DFT code, 8 runs (1 to 8 atoms): 8 to 105 s each on 8 vCPUs (AMD EPYC).", "a search for single sites' forms with the learned potential PET-OMat-S 1.0, which only proposes structures, 2 runs (96 atoms): 58 to 69 s each on 4 vCPUs (AMD EPYC).", "r²SCAN relaxations of one site, in our DFT code, 2 runs (96 atoms): 130 to 134 s each on 8 vCPUs (AMD EPYC 9755).", "a search for forms and paths with the learned potential PET-OMat-S 1.0, which only proposes structures, 2 runs (97 atoms): 904 to 1,934 s each on 8 vCPUs (AMD EPYC, Intel Xeon).", "a stretch of the search for the lowest path, which is many r²SCAN relaxations and elastic bands, in our DFT code (97 atoms): 1,134 s on one H100."]}